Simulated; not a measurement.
{"formula": "Rb3Ca2UO6", "space_group": "C2/m", "property": "refractive index and optical absorption", "method": {"name": "r²SCAN+U by independent particles, moved to HSE06's gap, without excitons, local fields, phonons or spin–orbit coupling", "program": "dft", "known_error": "We have no test on magnets, and in our tests on 54 other crystals with direct gaps over 1.2 eV, it missed the refractive index measured below the gap by 3% on average."}, "notes": ["In a magnet one shift for all transitions is crude, and those within an ion's own shell, which colour many such crystals, are missing. With uranium, spin–orbit coupling could lower the edge by anything from almost nothing to about 1.2 eV, and no value from this spectrum is corrected for that. If p, d or f levels of uranium form a band edge, spin–orbit coupling mixes them, which can brighten a weak or forbidden transition, though not one that parity forbids, and can shrink the spread between polarisations. r²SCAN+U misplaces the f levels of uranium, so the transitions from or to them are unreliable.", "Spin–orbit coupling, which is left out, splits a partly filled f shell, and may change the gap and this spectrum markedly.", "The onsets share the error of HSE06's gap. We have no test on such magnets, and in our tests on four magnetic dioxides of actinides HSE06 missed the measured gap by 0.3 eV on average.", "Coordinates of k are in the reciprocal axes of the conventional cell.", "The remaining notes are on the crystal's structure and ground state.", "The ground state's moments on uranium are the spins alone, without the orbital moments that spin–orbit coupling brings. The real moments on uranium, and their order, may be quite different, or they may vanish.", "In our tests on UO₂, CeO₂ and CeF₃, the gap in r²SCAN+U was about 1 to 3 eV too narrow (against the measured gaps in Chen and Kaltsoyannis, J. Phys. Chem. C 126, 11426, 2022; Lukens et al., Chemical Science, 2023; and Itoh et al., Journal of Luminescence, 2009).", "With spin–orbit coupling a gap in r²SCAN+U is usually too narrow, so it needn't be nearer the real one than the gap without.", "r²SCAN+U can choose the wrong magnetic order, or give one to a crystal that really has none."], "caution": "The crystal's structure or ground state is in some doubt; see the notes after the results.", "values": {"refractive_index_at_long_wavelengths": 1.82, "electronic_permittivity": 3.32, "refractive_index_at_589_nm": 1.85, "refractive_index_at_589_nm_by_polarisation": {"perpendicular to the ab plane": 1.82, "along b": 1.87, "along a": 1.87}, "birefringence_at_long_wavelengths": 0.041, "birefringence_at_589_nm": 0.044, "abbe_number": 39, "onset_of_direct_absorption_at_1_per_μm_eV": 4.12, "onset_above_band_gap_eV": 0.17, "onset_of_direct_absorption_at_10_per_μm_eV": 5.73, "direct_absorption_at_589_nm_per_μm": 0, "efficiency_of_an_ideal_solar_cell_0.5_μm_thick_by_direct_absorption_percent": 0.0}, "structure": {"cell": {"a": 6.075, "b": 10.518, "c": 6.783, "beta": 107.27}, "sites": [["Rb", "2a", 0, 0, 0], ["Rb", "4g", 0, 0.3275, 0], ["Ca", "4h", 0, 0.1665, 0.5], ["U", "2d", 0, 0.5, 0.5], ["O", "4i", 0.2555, 0, 0.6804], ["O", "8j", 0.212, 0.3475, 0.678]], "relaxed_in": "r²SCAN+U (U = 1 eV on uranium)", "starting_structure": "a calculated one from the Alexandria database"}, "ground_state": {"method": "r²SCAN+U", "program": "dft", "energy_above_hull_meV_per_atom": 0, "magnetic_order": "ferromagnetic", "kind_of_order_is_decided_in_this_method": false}, "notes_on_the_results": {"notes": ["Every transition is moved up by 1.17 eV, which makes the least direct gap 3.96 eV, as in HSE06. That is also its band gap, to within 0.02 eV.", "The transition across r²SCAN+U's least direct gap, at the zone-boundary point k = (0, 0, 0.5), is forbidden or nearly so: its Kane energy 2|p|²/m is under 0.01 eV. The first transition at that point whose mean Kane energy is 1 eV or more lies 2.97 eV higher.", "Some polarisation reaches 1 per μm at 4.11 eV, and each has done so by 5.20 eV. But they don't all reach it at once until 5.58 eV.", "Up to 11 eV, the mean ε₂, smoothed by 0.1 eV, has peaks of 2.8 at 6.2 eV and 3.8 at 7.8 eV.", "The remaining notes are on the crystal's structure and ground state.", "The magnetic order is undecided, since the lowest states are too close to rank with confidence.", "The gap depends on the order: in r²SCAN+U and on the same k-points, another state, with opposed spins and no net moment, has a gap that is 0.09 eV wider."]}, "run_times": {"this_property": ["HSE06 single point with band energies, 2 runs (12 atoms, 36 k-points, bands at 4 k-points, spin-polarised): 85 s to 2.5 min each on 16 vCPUs (Intel Xeon).", "PBEsol+U single point, 2 runs (12 atoms, 18 k-points, spin-polarised): 10 to 12 s each on 4 vCPUs (Intel Xeon).", "PBEsol+U search for the lowest filling of the orbitals (12 atoms, 18 k-points, spin-polarised, light settings): 59 s on 4 vCPUs (Intel Xeon).", "r²SCAN+U single point with independent-particle optics, 2 runs (12 atoms, 192 k-points, spin-polarised): 42 s (1 k-point for the optics, 43 empty bands) and 5.4 min (64 empty bands, k·p interpolation between the k-points) on 16 vCPUs (Intel Xeon).", "Together these used 2.8 vCPU-hours."]}}